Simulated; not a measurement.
{"formula": "La2C2Te", "space_group": "C2/c", "property": "relaxed structure and formation energy", "method": {"name": "r²SCAN", "program": "dft", "known_error": "On compounds other than oxides and halides in our tests, it missed measured formation enthalpies by 0.06 eV per atom and volumes by 1.6% on average. Its competing phases and elements may have used any of our builds. Put on one zero, their energies agreed within 0.13 meV per atom in nine of ten, but about one magnetic run in fifty ended in another state."}, "notes": ["A learned potential took the relaxation's first steps, and DFT finished it. No distortion of lower symmetry was looked for, except any that an order of spins or orbitals brings, so the crystal may be unstable against one.", "The values with spin–orbit coupling rest on a further run, with no atom moved. All the others leave it out.", "The hull is built from a list of measured and predicted phases of these elements, in the same method. Most of those were relaxed by a learned potential and then loosely by DFT, which in a few left the potential's cell as it was."], "caution": "Some of these results are doubtful; see the notes after them.", "values": {"formation_energy_eV_per_atom": -0.987, "energy_above_hull_meV_per_atom": 15, "cohesive_energy_eV_per_atom": 6.06, "band_gap_eV": 0.0, "states_at_fermi_level_per_eV_per_atom": 0.17, "unenhanced_sommerfeld_coefficient_mJ_per_K2_per_mol_of_atoms": 0.4, "density_g_per_cm3": 5.94, "volume_Å3_per_atom": 24.02, "magnetic_order": "none", "formation_energy_with_spin_orbit_eV_per_atom": -0.985, "band_gap_with_spin_orbit_eV": 0.0, "states_at_fermi_level_with_spin_orbit_per_eV_per_atom": 0.17, "dimensions_of_bonding": 3, "is_polar": false, "nearest_neighbours_Å": {"C–C": 1.31, "La–C": 2.5, "La–Te": 3.31}, "neighbours": {"La": "5 C at 2.50 to 3.00 Å and 3 Te (1 at 3.31, 1 at 3.32 and 1 at 3.37 Å)", "C": "1 C at 1.31 Å and 5 La at 2.50 to 3.00 Å", "Te": "6 La (2 at 3.31, 2 at 3.32 and 2 at 3.37 Å)"}, "shortest_distances_of_other_pairs_Å": {"La–La": 3.84}, "lowest_mixture_of_other_formulas": [{"formula": "LaC2", "space_group": "C2/c", "share_of_atoms": 0.6, "formation_energy_eV_per_atom": -0.324, "structure_is_from": "Alexandria"}, {"formula": "LaTe", "space_group": "Fm-3m", "share_of_atoms": 0.4, "formation_energy_eV_per_atom": -1.836, "structure_is_from": "the Materials Project"}], "energy_above_that_mixture_meV_per_atom": -58}, "structure": {"cell": {"a": 15.044, "b": 4.395, "c": 7.411, "beta": 101.38}, "sites": [["La", "8f", 0.1485, 0.1985, 0.142], ["C", "8f", 0.2313, 0.3683, 0.5311], ["Te", "4e", 0, 0.7083, 0.25]], "relaxed_in": "r²SCAN", "before_relaxation": {"source": "a calculated one from the Alexandria database", "space_group": "C2/c", "cell": {"a": 14.905, "b": 4.56, "c": 7.161, "beta": 99.67}, "sites": [["La", "8f", 0.1484, 0.215, 0.1491], ["C", "8f", 0.2329, 0.3743, 0.5251], ["Te", "4e", 0, 0.7199, 0.25]]}}, "notes_on_the_results": {"notes": ["The states at the Fermi level are averaged over about 0.1 eV. Its bands overlap so little that this average may be what gives it most of them, so they and the Sommerfeld coefficient are only rough.", "Through its 5 C and 3 Te, La shares faces with 4 La, edges with 10 La, and corners with 3 La.", "The formation energy is relative to double hcp La, graphite and trigonal Te.", "The crystal lies 15 meV per atom above another structure of this formula, one from our own calculations in space group C2/m. That structure has a formation energy of −1.002 eV per atom and 23.8 Å³ per atom, and is listed with 5 atoms in its primitive cell. On its own mesh of k-points, that structure's gap is zero in r²SCAN.", "The LaC₂ in the mixture lies 2 meV per atom below a measured form, which is in space group I4/mmm (COD 4124622).", "The relaxed crystal is itself among the listed phases, one from Alexandria.", "No lower state came from starting with parallel spins.", "It has no gap, as the valence and conduction bands overlap, by at least 0.16 eV.", "With spin–orbit coupling it has no gap, as the valence and conduction bands overlap by at least 0.16 eV. Without it there is none, as they overlap by at least 0.16 eV. The two overlaps come from different k-points, so a change in them needn't all be the coupling's.", "Its bands, in r²SCAN, touch or overlap only slightly, and that functional can close a real gap."]}, "run_times": {"relaxation_and_ground_state": ["The learned potential PET-MAD, first guess at the structure, which DFT may not use (10 atoms): 9 s on 4 vCPUs (Intel Xeon).", "r²SCAN single point, 3 runs (10 atoms): from 11 s (128 k-points, light settings) to 20 s (128 k-points, spin-polarised, light settings) on 4 vCPUs (Intel Xeon), summing to 47 s.", "r²SCAN single point, 2 runs (10 atoms): 7 s (128 k-points, spin-polarised, light settings) and 9 s (432 k-points) on 16 vCPUs (AMD EPYC).", "r²SCAN relaxation (10 atoms, 160 k-points, 6 steps): 4 s on one H100 GPU.", "r²SCAN single point with band energies (10 atoms, 225 k-points, bands at 278 k-points): 25 s on 16 vCPUs (Intel Xeon).", "r²SCAN single point with band energies, 2 runs (10 atoms, 225 k-points): 17 s (bands at 51 k-points) and 53 s (bands at 81 k-points) on 4 vCPUs (Intel Xeon).", "r²SCAN single point with density of states (10 atoms, 80 k-points, 640-point k-mesh for the density of states): 3 s on one H100 GPU.", "r²SCAN+SOC single point with density of states (10 atoms, 80 k-points, 640-point k-mesh for the density of states): 44 s on 16 vCPUs (AMD EPYC).", "r²SCAN+SOC single point with band energies (10 atoms, 80 k-points, bands at 14 k-points): 16 s on 16 vCPUs (Intel Xeon).", "Together these used 35 vCPU-minutes and 7 s of an H100."]}}